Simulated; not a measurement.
{"formula": "Ag7AsS6", "space_group": "P2_13", "property": "a calculation that gave no result", "of": "a U for most anions' p and metals' d shells, and the gap", "method": {"name": "ACBN0, starting from the crystal as relaxed in r²SCAN", "program": "Octopus 16.4", "in_general": "ACBN0 gives most anions' p shells and most metals' filled or filling d shells a U, from their Hartree–Fock energy, self-consistently in PBEsol without spin–orbit coupling. Its orbitals aren't orthogonalised, which can change gaps by 1 eV. A magnet starts from its ground state's order, and its orbitals' states aren't searched. On 67 crystals, four magnetic, our tests missed measured gaps by 0.5 eV on average, and by up to 2.4. Our own scripts read the gaps from them."}, "notes": ["Its times may leave out other runs that it had begun."], "structure": {"cell": {"a": 10.51}, "sites": [["Ag", "4a", 0.349, 0.349, 0.349], ["Ag", "12b", 0.0126, 0.2792, 0.0097], ["Ag", "12b", 0.0742, 0.8998, 0.7353], ["As", "4a", 0.7482, 0.7482, 0.7482], ["S", "4a", 0.217, 0.217, 0.217], ["S", "4a", 0.4819, 0.4819, 0.4819], ["S", "4a", 0.8691, 0.8691, 0.8691], ["S", "12b", 0.1294, 0.1219, 0.8631]], "relaxed_in": "r²SCAN", "starting_structure": "a measured one from the Crystallography Open Database"}, "notes_on_the_results": {"notes": ["The calculation was stopped at our limit on time or memory, which doesn't show that ACBN0 fails here."]}, "run_times": {"this_calculation": ["Octopus, PBEsol ACBN0 self-consistent DFT+U ground state, unfinished (56 atoms, 2×2×2 k-mesh, 62×62×62 real-space grid): 9.8 h on 60 vCPUs (Intel Xeon)."]}}